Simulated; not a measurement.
{"formula": "RhP2", "space_group": "P2_1/c", "property": "point defect", "of": {"defect": "C on P's site", "site": ["P", "4e", 0.1656, 0.1226, 0.813]}, "method": {"name": "r²SCAN supercell at one k-point, searched from several starting structures in PBEsol, corrected for its size, and set against HSE06's band edges", "program": "VASP 6.6.1, with our DFT code for the band edges and the permittivity, and pydefect 0.10.1 for the correction", "known_error": "Twenty-four acceptors' levels were 0.26 eV from measured ones on average, and mostly too deep; formation energies were 0.5 eV off for Schottky and Frenkel pairs, nearly all in halides, and a like calculation of neutral oxygen vacancies was 0.8 eV off."}, "notes": ["This method can miss carriers that trap themselves on low-spin Co in its oxides, so it may miss one on Rh here, and a shallow level may in truth be deep.", "Only the nearest neighbours are listed, so longer bonds may be left out."], "caution": "Some of these results are doubtful; see the notes after them.", "values": {"host_band_gap_eV": 0.82, "stable_charges": [0, -1], "transition_levels": [{"charges": "0/-1", "above_valence_band_eV": 0.01, "below_conduction_band_eV": 0.81, "kind": "shallow acceptor"}], "formation_energy_with_fermi_level_at_valence_band_top_eV": {"0": 3.35, "-1": 3.35}, "formation_energy_with_fermi_level_in_mid_gap_eV": 2.94, "growth_for_these_energies": {"favours_the_defect": "most", "chemical_potentials_from_elements_at_0_K_eV": {"C": 0.0, "P": -0.64}, "in_equilibrium_with": ["elemental C", "solid Rh₂P from the Materials Project"]}}, "structure": {"cell": {"a": 5.766, "b": 5.81, "c": 5.858, "beta": 112.47}, "sites": [["Rh", "4e", 0.2278, 0.0016, 0.2105], ["P", "4e", 0.1656, 0.1226, 0.813], ["P", "4e", 0.3398, 0.6198, 0.1335]], "relaxed_in": "r²SCAN", "starting_structure": "a calculated one from the Materials Project"}, "ground_state": {"method": "r²SCAN", "program": "our DFT code", "energy_above_hull_meV_per_atom": 0, "magnetic_order": "none"}, "notes_on_the_results": {"notes": ["Charges from +1 to −1 were calculated, in a supercell of 72 atoms whose images lie 10.9 Å apart. There, at one mean-value k-point, away from Γ, VASP relaxed eight defect structures with PBEsol, and then, with r²SCAN, the best at each charge that the defect held. A relaxation stops, often at its first step in the second functional, once it is predicted to gain under 4 meV more in the first or 8 meV in the second, and that gain is counted. One that runs out of steps may have up to 50 meV left. The size correction (after Kumagai and Oba) uses a static permittivity of 24 to 27 by axis. Of two sites it is on the one that is lowest at a charge of −1, by 0.42 eV in PBEsol. Its other charges were started only there, and on another site its levels may differ.", "Aligned by the mean electrostatic potential, HSE06's valence-band top lies 0.26 eV below r²SCAN's, and its conduction-band bottom 0.09 eV above r²SCAN's, whose gap is 0.47 eV with the supercell's settings. Unless it is said below, a deep level stays put while those edges move, so its depth changes by that edge's shift.", "The level (0/−1) is shallow: no deeper state of its hole was found by a search that began in PBEsol, and a hydrogen-like model with a calculated band mass of 0.39 free-electron masses binds it by under 0.01 eV.", "At a charge of −1, it has 1 P at 1.89 Å and 3 Rh at 2.20 to 2.26 Å, where P had 1 P at 2.22 Å and 3 Rh at 2.33 Å.", "With the Fermi level at the valence-band top, the formation energy is 4.26 eV at a charge of +1. By these runs that charge is never stable, and in a larger cell the defect may not keep it.", "The remaining notes are on the crystal's structure and ground state.", "In r²SCAN, a gap as narrow as this crystal's is often half the real one, or less."]}, "run_times": {"this_property": ["Our DFT code, r²SCAN single point (12 atoms, 48 k-points): 8 s on 4 vCPUs (AMD EPYC).", "Our DFT code, HSE06 single point with band energies (12 atoms, 90 k-points, bands at 7 k-points): 2.0 min on 16 vCPUs (AMD EPYC).", "Our DFT code, r²SCAN single point with band energies (12 atoms, 5×5×5 k-mesh, bands at 4 k-points): 10 s on 4 vCPUs (AMD EPYC).", "Our DFT code, r²SCAN DFPT Γ-point phonons, permittivity and Born charges with their ground state (12 atoms, 128 k-points, 520-point k-mesh for the density and further k-points of its own for the field's response): 2.2 min on 16 vCPUs (AMD EPYC).", "pydefect, finite-size charge corrections, 7 runs: 2 to 3 s each on 4 vCPUs (AMD EPYC), summing to 20 s.", "Its runs, timed or not, include those on the perfect crystal, and any on an element, but not those behind its hull of competing phases."]}}